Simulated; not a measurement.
{"formula": "La3Rh2PtIn3", "space_group": "P-62m", "property": "Bader charges", "method": {"name": "r²SCAN, with Bader's analysis of the density", "program": "our DFT code", "known_error": "In our tests on over 100 crystals, our DFT code's and VASP's mean charges of an element differed by 0.01 e in the median, and by about 0.3 e at most, in perchlorates, where our DFT code's match a calculation with all the electrons."}, "notes": ["A Bader charge is not an oxidation state: in a salt it's usually smaller, and in an alloy it also counts how the atoms share the space.", "Our own script averages the atoms' charges, and gives any maximum of the density on a bond between two like atoms of a non-metal or metalloid to those atoms.", "Electrons between the atoms, as in an electride, count as an atom's unless the density has a maximum there.", "The values leave out spin–orbit coupling."], "values": {"mean_charges_e": {"La": 1.41, "Rh": -1.39, "Pt": -1.54, "In": 0.02}, "mean_basin_volumes_Å3": {"La": 22.2, "Rh": 26.0, "Pt": 25.8, "In": 22.3}}, "structure": {"cell": {"a": 7.647, "c": 4.173}, "sites": [["La", "3f", 0.4144, 0, 0], ["Rh", "2d", "1/3", "2/3", 0.5], ["Pt", "1a", 0, 0, 0], ["In", "3g", 0.7522, 0, 0.5]], "relaxed_in": "r²SCAN", "starting_structure": "a calculated one from the Open Quantum Materials Database"}, "ground_state": {"method": "r²SCAN", "program": "our DFT code", "energy_above_hull_meV_per_atom": 26, "magnetic_order": "none"}, "run_times": {"this_property": ["Our DFT code, r²SCAN single point with Bader charges (9 atoms, 588 k-points): 43 s on 4 vCPUs (AMD EPYC)."]}}